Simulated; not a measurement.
{"formula": "Li4TiO4", "space_group": "Cmcm", "property": "band gap", "method": {"name": "HSE06, without phonons or spin–orbit coupling, but for the values that name the coupling", "program": "dft"}, "notes": ["HSE06's band edges were sought on its k-mesh, at points where the ground state's bands lie at or near their edges, and where its own levels pointed to a narrower gap. So a place that symmetry doesn't fix is usually taken from those bands, and is only rough.", "Coordinates of k are in the reciprocal axes of the conventional cell."], "caution": "The crystal's structure or ground state is in some doubt; see the notes after the results.", "values": {"band_gap_eV": 6.46, "gap_type": "indirect", "valence_top_at": "Γ", "conduction_bottom_at": "near k = (0.5, 0, 0)", "least_direct_gap_eV": 6.53, "least_direct_gap_at": "near k = (0.5, 0, 0)", "band_gap_with_spin_orbit_eV": 6.46}, "structure": {"cell": {"a": 7.884, "b": 7.357, "c": 6.12}, "sites": [["Li", "8e", 0.1593, 0, 0], ["Li", "8g", 0.1456, 0.2682, 0.25], ["Ti", "4c", 0, 0.6589, 0.25], ["O", "8f", 0, 0.2031, 0.5016], ["O", "8g", 0.1982, 0.5308, 0.25]], "relaxed_in": "r²SCAN", "starting_structure": "a calculated one from the Materials Project"}, "ground_state": {"method": "r²SCAN", "program": "dft", "energy_above_hull_meV_per_atom": 0, "band_gap_eV": 5.2, "magnetic_order": "none"}, "notes_on_the_results": {"notes": ["Spin–orbit coupling doesn't change the gap in r²SCAN on this structure, and so is taken not to change HSE06's.", "The remaining notes are on the crystal's structure and ground state.", "Learned potentials relaxed some other structures of this formula and put them higher, and DFT didn't calculate them, so one may still be lower."], "on_the_method": {"known_error": "In our tests on 35 oxides of early transition metals to which it gave over 4 eV, HSE06's gap was always wider than the measured one, mostly an edge of absorption, by 1.0 eV on average."}}, "run_times": {"this_property": ["HSE06 single point with band energies (18 atoms, 32 k-points, bands at 1 k-point): 14 s on 16 vCPUs (AMD EPYC).", "r²SCAN+SOC single point with band energies (18 atoms, 54 k-points, with a search for the band edges over many further k-points): 12 s on 16 vCPUs (AMD EPYC).", "Together these used 6.9 vCPU-minutes.", "Of these, the runs added for a study of the band edges with spin–orbit coupling (methods run: r²SCAN+SOC) used 3.2 vCPU-minutes.", "A calculation may also rest on runs that weren't added for it."]}}